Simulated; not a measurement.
{"formula": "CaLaMnTiO6", "space_group": "Pc", "property": "refractive index and optical absorption", "method": {"name": "r²SCAN+U by independent particles, moved to HSE06's gap, without excitons, local fields, phonons or spin–orbit coupling", "program": "dft", "known_error": "We have no test on magnets, and in our tests on 54 other crystals with direct gaps over 1.2 eV, it missed the refractive index measured below the gap by 3% on average."}, "notes": ["HSE06 can hold up moments and open a false gap in a compound that is really a metal, as many with one d electron or a mixed valence are.", "The onsets share the error of HSE06's gap. In our tests on 44 magnetic insulators of 3d metals, HSE06 missed the measured gap, mostly an edge of absorption, by 0.7 eV on average, and was usually too wide.", "The remaining notes are on the crystal's structure and ground state.", "In our tests on oxides, the gap in r²SCAN with a U missed measured ones by 0.5 eV on average, and was about as often too wide as too narrow.", "r²SCAN+U can choose the wrong magnetic order, or give one to a crystal that really has none."], "caution": "Some of these results are doubtful; see the notes after them.", "values": {"refractive_index_at_long_wavelengths": 2.23, "electronic_permittivity": 4.96, "refractive_index_at_589_nm": 2.37, "refractive_index_at_589_nm_by_polarisation": {"at 53° from c": 2.3, "at 37° from b": 2.39, "at 40° from a": 2.41}, "birefringence_at_long_wavelengths": 0.057, "birefringence_at_589_nm": 0.113, "abbe_number": null, "onset_of_direct_absorption_at_1_per_μm_eV": 2.38, "onset_above_band_gap_eV": 0.56, "onset_of_direct_absorption_at_10_per_μm_eV": 3.99, "direct_absorption_at_589_nm_per_μm": 0, "efficiency_of_an_ideal_solar_cell_0.5_μm_thick_by_direct_absorption_percent": 10.1}, "structure": {"cell": {"a": 5.531, "b": 5.605, "c": 9.324, "beta": 125.78}, "sites": [["Ca", "2a", 0, 0.2035, 0], ["La", "2a", 0.4842, 0.2826, 0.4992], ["Mn", "2a", 0.7405, 0.2503, 0.2485], ["Ti", "2a", 0.2408, 0.2504, 0.7504], ["O", "2a", 0.0008, 0.4487, 0.7921], ["O", "2a", 0.0701, 0.0304, 0.2863], ["O", "2a", 0.3994, 0.4674, 0.207], ["O", "2a", 0.4787, 0.0432, 0.7113], ["O", "2a", 0.5762, 0.2668, 0.0046], ["O", "2a", 0.9146, 0.2292, 0.4936]], "relaxed_in": "r²SCAN+U (U = 1.7 eV on Mn and 1.4 eV on Ti)", "starting_structure": "a calculated one from the Materials Project"}, "ground_state": {"method": "r²SCAN+U", "program": "dft", "energy_above_hull_meV_per_atom": 26, "magnetic_order": "antiferromagnetic"}, "notes_on_the_results": {"notes": ["Every transition is moved up by 1.39 eV, which makes the least direct gap 2.37 eV, as in HSE06. The band gap in HSE06 is 1.82 eV, and without phonons nothing is absorbed between the two.", "The transition across r²SCAN+U's least direct gap is weak: its Kane energy 2|p|²/m is 0.09 eV, as a mean over polarisations. That is summed over the 2 transitions within about 0.03 eV of the lowest. No transition at that point up to 3.0 eV higher has a mean Kane energy of 1 eV.", "Some polarisation reaches 1 per μm at 2.37 eV, and at 2.72 eV all of them do, a spread of 0.35 eV. The first polarisation lies at 37° from b and the last perpendicular to the ab plane, 88° apart.", "Up to 9 eV, the mean ε₂, smoothed by 0.1 eV, has peaks of 1.2 at 2.7 eV, 2.1 at 4.3 eV and 6.3 at 6.6 eV.", "The mean index rises by 0.1787 from 656 to 486 nm, for an Abbe number of 7.7, which doesn't count, since the crystal absorbs at or near those wavelengths.", "Sunlight (AM1.5G) offers 19.1 mA/cm² above the band gap of 1.82 eV, of which a film 500 nm thick on a mirror, with no reflection at its front, absorbs 7.3 by direct transitions. With only the radiative loss of a perfect absorber with that gap, a film's efficiency would be 10.1%. With so indirect a gap a real film also absorbs with a phonon's help, as silicon does, and could be far more efficient. That is as uncertain as the absorption near the edge.", "The shift exceeds the gap that it corrects, so the strength of the absorption near the edge is uncertain. Where that absorption is strong, the index is uncertain too, even at long wavelengths. In a magnet one shift for all transitions is crude, and those within an ion's own shell, which colour many such crystals, are missing. r²SCAN+U misplaces the f levels of La, so the transitions from or to them are unreliable."]}, "run_times": {"this_property": ["HSE06 single point with band energies (40 atoms, 16 k-points, bands at 1 k-point, spin-polarised): 59 s on 32 vCPUs (AMD EPYC).", "r²SCAN+U single point with independent-particle optics (40 atoms, 96 k-points, 383 bands, k·p interpolation between the k-points, spin-polarised): 9.7 min on 16 vCPUs (AMD EPYC).", "r²SCAN+U single point with independent-particle optics (40 atoms, 96 k-points, 1 k-point for the optics, 158 empty bands, spin-polarised): 4.7 min on 16 vCPUs (AMD EPYC).", "Together these used 4.4 vCPU-hours."]}}